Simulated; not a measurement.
{"formula": "K2BiInS4", "space_group": "P2/m", "property": "electric field gradients and quadrupole couplings", "method": {"name": "r²SCAN+rVV10", "program": "dft", "known_error": "In our tests on 74 crystals, 83 quadrupole couplings of various elements lay typically 10% from the measured ones, and within 25% four times in five, though small ones can be far off."}, "notes": ["The gradients are for atoms at rest. Vzz is the tensor's principal value of largest size. A coupling is the size of eQVzz/h, for the isotope's tabulated quadrupole moment Q (Stone, IAEA, INDC(NDS)-0833, 2021, and for Bi arXiv:2503.19488). A site's number counts its element's sites in the structure's order. The gradients are calculated with harder PAW data than usual, which can change the gradients at elements other than Bi by about a tenth.", "Spin–orbit coupling is left out, which can move the gradients at and beside Bi and In. In our tests it moved some heavy elements' by next to nothing, and Bi's in Bi₂Se₃ by over half."], "caution": "The crystal's structure or ground state is in some doubt; see the notes after the results.", "values": {"sites": {"K1": {"Vzz_1e21_V_per_m2": -1.52, "asymmetry": 0.22, "isotope": "39K", "quadrupole_coupling_size_MHz": 2.21, "highest_NQR_line_MHz": 1.12}, "K2": {"Vzz_1e21_V_per_m2": -2.15, "asymmetry": 0.14, "isotope": "39K", "quadrupole_coupling_size_MHz": 3.13, "highest_NQR_line_MHz": 1.57}, "Bi": {"Vzz_1e21_V_per_m2": 2.29, "asymmetry": 0.24, "Vzz_axis": "at 53° to its shortest bond (to S)", "isotope": "209Bi", "quadrupole_coupling_size_MHz": 23.4, "highest_NQR_line_MHz": 3.88}, "In": {"Vzz_1e21_V_per_m2": 2.0, "asymmetry": 0.29, "isotope": "115In", "quadrupole_coupling_size_MHz": 37.4, "highest_NQR_line_MHz": 6.18}, "S1": {"Vzz_1e21_V_per_m2": 2.67, "asymmetry": 0.32, "isotope": "33S", "quadrupole_coupling_size_MHz": 4.48, "highest_NQR_line_MHz": 2.28}, "S2": {"Vzz_1e21_V_per_m2": -3.44, "asymmetry": 0.66, "isotope": "33S", "quadrupole_coupling_size_MHz": 5.78, "highest_NQR_line_MHz": 3.09}}}, "structure": {"cell": {"a": 6.962, "b": 3.989, "c": 7.642, "beta": 107.45}, "sites": [["K", "1a", 0, 0, 0], ["K", "1e", 0.5, 0.5, 0], ["Bi", "1f", 0, 0.5, 0.5], ["In", "1g", 0.5, 0, 0.5], ["S", "2m", 0.2518, 0, 0.7089], ["S", "2n", 0.2805, 0.5, 0.2994]], "relaxed_in": "r²SCAN+rVV10", "starting_structure": "a calculated one from the Alexandria database"}, "ground_state": {"method": "r²SCAN+rVV10", "program": "dft", "energy_above_hull_meV_per_atom": 22, "magnetic_order": "none"}, "notes_on_the_results": {"notes": ["By Löwdin's projections, Bi's p orbital along the axis of Vzz holds 0.73 electrons, and the two across it 0.71 each on average. These counts move charge from anions to cations, so they compare only between sites with like neighbours, and to about 0.03 electron. In our tests an imbalance of under 0.2 electron followed the gradient poorly.", "The remaining notes are on the crystal's structure and ground state.", "Spin–orbit coupling narrows the gap in r²SCAN+rVV10 little, if at all. In our tests on such compounds of Pb, Bi or Po, that gap was typically 20 to 30% narrower than HSE06's, which may itself be too wide."]}, "run_times": {"this_property": ["r²SCAN+rVV10 single point with electric field gradients (8 atoms, 200 k-points, 800 eV cutoff): 60 s on 4 vCPUs (Intel Xeon).", "r²SCAN+rVV10 single point (8 atoms, 200 k-points): 38 s on 4 vCPUs (Intel Xeon).", "Together these used 6.5 vCPU-minutes."]}}